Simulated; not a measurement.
{"formula": "Y3Mg3PtCuGa", "space_group": "P-6", "property": "Bader charges", "method": {"name": "r²SCAN, with Bader's analysis of the density", "program": "our DFT code", "known_error": "In our tests on over 100 crystals, our DFT code's and VASP's mean charges of an element differed by 0.01 e in the median, and by about 0.3 e at most, in perchlorates, where our DFT code's match a calculation with all the electrons."}, "notes": ["A Bader charge is not an oxidation state: in a salt it's usually smaller, and in an alloy it also counts how the atoms share the space.", "Our own script averages the atoms' charges, and gives any maximum of the density on a bond between two like atoms of a non-metal or metalloid to those atoms.", "Electrons between the atoms, as in an electride, count as an atom's unless the density has a maximum there.", "The values leave out spin–orbit coupling."], "structure": {"cell": {"a": 7.561, "c": 3.957}, "sites": [["Y", "3j", 0.319, 0.0729, 0], ["Mg", "3k", 0.0898, 0.6634, 0.5], ["Pt", "1b", 0, 0, 0.5], ["Cu", "1c", "1/3", "2/3", 0], ["Ga", "1f", "2/3", "1/3", 0.5]], "relaxed_in": "r²SCAN", "starting_structure": "a calculated one from the Open Quantum Materials Database"}, "values": {"mean_charges_e": {"Y": 1.57, "Mg": 1.32, "Pt": -3.11, "Cu": -3.09, "Ga": -2.47}, "mean_basin_volumes_Å3": {"Y": 17.4, "Mg": 8.4, "Pt": 39.8, "Cu": 40.3, "Ga": 38.3}}, "ground_state": {"method": "r²SCAN", "program": "our DFT code", "energy_above_hull_meV_per_atom": 15, "magnetic_order": "none"}, "run_times": {"this_property": ["Our DFT code, r²SCAN single point with Bader charges (9 atoms, 637 k-points): 24 s on 4 vCPUs (AMD EPYC)."]}}